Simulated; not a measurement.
{"formula": "PrHo3S6", "space_group": "P2_1/m", "property": "point defect", "of": {"defect": "Zr on Pr's site"}, "method": {"name": "r²SCAN supercell at one k-point, searched from several starting structures in PBEsol, corrected for its size, and set against HSE06's band edges", "program": "VASP 6.6.1, with our DFT code for the band edges and the permittivity, and pydefect 0.10.1 for the correction"}, "notes": ["Charges from +2 to −1 were calculated, in a supercell of 60 atoms whose images lie 11.0 Å apart. There, at one mean-value k-point, away from Γ, VASP relaxed twelve defect structures with PBEsol, and then, with r²SCAN, the best at each charge that the defect held. A relaxation stops, often at its first step in the second functional, once it is predicted to gain under 4 meV more in the first or 8 meV in the second, and that gain is counted. One that runs out of steps may have up to 50 meV left. The size correction (after Kumagai and Oba) uses a static permittivity of 14.3 to 17.0 by axis.", "The remaining notes are on the crystal's structure and ground state.", "Pr and Ho are calculated as trivalent, with their 4f electrons held in the core, so those moments and levels are left out. Their PAW files are pslibrary's, regenerated with an added f projector that was set by agreement with VASP.", "The gap in r²SCAN is typically 20 to 30% too narrow, by our tests."], "caution": "Some of these results are doubtful; see the notes after them.", "structure": {"cell": {"a": 11.043, "b": 3.979, "c": 11.321, "beta": 108.8}, "sites": [["Pr", "2e", 0.0497, 0.25, 0.1954], ["Ho", "2e", 0.1615, 0.25, 0.5871], ["Ho", "2e", 0.4421, 0.25, 0.3328], ["Ho", "2e", 0.6797, 0.25, 0.0019], ["S", "2e", 0.1195, 0.25, 0.9635], ["S", "2e", 0.3943, 0.25, 0.558], ["S", "2e", 0.4778, 0.25, 0.1115], ["S", "2e", 0.7332, 0.25, 0.7715], ["S", "2e", 0.8024, 0.25, 0.2514], ["S", "2e", 0.918, 0.25, 0.5928]], "relaxed_in": "r²SCAN", "starting_structure": "a calculated one from the Materials Project"}, "values": {"host_band_gap_eV": 1.79, "stable_charges": [1, 0], "further_charges_may_be_stable": true, "transition_levels": [{"charges": "+1/0", "above_valence_band_eV": 1.48, "below_conduction_band_eV": 0.31, "kind": "electron localised at the defect"}], "formation_energy_with_fermi_level_at_valence_band_top_eV": {"+2": -0.01, "+1": -0.47, "0": 1.0}, "formation_energy_with_fermi_level_in_mid_gap_eV": 0.42, "growth_for_these_energies": {"favours_the_defect": "most", "chemical_potentials_from_elements_at_0_K_eV": {"Zr": -2.34, "Pr": -3.8}, "in_equilibrium_with": ["solid Ho₂S₃ (structure by analogy)", "solid Zr₂S₃ (structure by analogy)"]}, "unpaired_electrons_outside_4f_shells": {"+1": 0, "0": 1}, "capture_of_a_carrier": {"charge_before": 0, "captures": "hole", "zero_phonon_line_eV": 1.48, "relaxation_energy_eV": 0.3, "mean_phonon_energy_meV": 29, "huang_rhys_factor": 10.6, "classical_barrier_to_nonradiative_capture_eV": 1.13, "emission_peak_if_radiative_eV": 1.17, "emission_width_at_300_K_eV": 0.31}}, "ground_state": {"method": "r²SCAN", "program": "our DFT code", "energy_above_hull_meV_per_atom": 0, "magnetic_order_without_4f_moments": "none"}, "notes_on_the_results": {"notes": ["Aligned by the mean electrostatic potential, HSE06's valence-band top lies 0.36 eV below r²SCAN's, and its conduction-band bottom 0.10 eV above r²SCAN's, whose gap is 1.33 eV with the supercell's settings. The 4f electrons of Pr and Ho are held in the core, so any band edge, level or trapping that they would bring is left out. Unless it is said below, a deep level stays put while those edges move, so its depth changes by that edge's shift.", "At the level (+1/0) the electron is localised on a single Zr (one with 8 S neighbours). Its energy is taken from the orbital that it fills, in the distorted cell with that orbital empty, since r²SCAN would spread it out, and moves with the conduction-band bottom from r²SCAN to HSE06. It isn't known whether the defect can turn negative, since no starting structure put a second electron into the first one's distortion.", "At a charge of +1, it has 8 S at 2.61 to 3.01 Å, where Pr had 8 S at 2.92 to 3.05 Å. At a charge of 0 the defect has the localised electron. 58% of its orbital is on one Zr. The Zr's 8 bonds to S, of 2.61 to 3.01 Å, change by between −0.01 and +0.09 Å.", "At a charge of 0 the defect can capture a hole from the valence-band top, which frees 1.48 eV. The atoms then move, by 1.6 amu^½ Å in mass-weighted distance, and give 0.30 eV to phonons, so the emission peaks at 1.17 eV. Of that relaxation, 0.16 eV is the correction for the cell's size, mostly for the ions' polarisation beyond it. The motion and its forces are only those within the cell. By the forces that set off that motion, the phonons' mean energy is 29 meV, and so the Huang–Rhys factor is 11. That makes the band 0.22 eV wide at half its height in the cold, and 0.31 eV at 300 K. The two states' parabolas cross 1.1 eV up, which is the classical barrier to capture without light. Any error in HSE06's gap passes into these energies. Stiff modes rule the phonons' mean energy, so the Huang–Rhys factor is a lower bound. This isn't the light of a transition within Zr's own d or f shells, which wasn't calculated. In our tests in GaN, this method's emission peaks were 0.15 to 0.9 eV too low.", "Where Zr has a partly filled d or f shell, its levels are less sure, since r²SCAN misplaces such a shell. At a charge of −1 the extra electrons spread widely from each of the search's usual starting structures that settled in PBEsol, whose conduction band lies too low. So four distorted starting structures were relaxed again at a k-point where that band lies 0.63 eV higher. None gave a settled structure with those electrons localised in the gap. A DX centre isn't ruled out.", "With the Fermi level less than 0.47 eV above the valence-band top its energy is below zero, so it would form until it had pushed the Fermi level back.", "At a charge of +2, where it isn't stable, the last carriers may be the band's own, which only so small a cell holds near the defect. Only the nearest neighbours are listed, so longer bonds may be left out."], "on_the_method": {"known_error": "Twenty donors' levels were 0.15 eV from measured ones on average, but the seven deeper than 0.1 eV were 0.4 off and the worst 1.4; formation energies were 0.5 eV off for Schottky and Frenkel pairs, nearly all in halides, and a like calculation of neutral oxygen vacancies was 0.8 eV off."}}, "run_times": {"this_property": ["Our DFT code, r²SCAN single point (20 atoms, 20 k-points): 22 s on 4 vCPUs (Intel Xeon).", "Our DFT code, HSE06 single point (20 atoms, 36 k-points): 8.8 min on 32 vCPUs (Intel Xeon).", "Our DFT code, r²SCAN single point with band energies (20 atoms, 48 k-points, bands at 4 k-points): 11 s on 16 vCPUs (Intel Xeon).", "Our DFT code, r²SCAN DFPT Γ-point phonons, permittivity and Born charges with their ground state (20 atoms, 48 k-points, 336-point k-mesh for the field's response in a reduced basis): 14 min on 16 vCPUs (AMD EPYC).", "pydefect, finite-size charge corrections, 20 runs: 2 to 3 s each on 4 vCPUs (AMD EPYC), summing to 46 s.", "Its runs, timed or not, include those on the perfect crystal, and any on an element, but not those behind its hull of competing phases."]}}